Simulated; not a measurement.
{"formula": "Ca3Zn2", "space_group": "P4_2/mnm", "property": "optical response and colour of a metal", "method": {"name": "r²SCAN", "program": "dft", "known_error": "In our tests on 21 metals, its reflectance near 633 nm missed the measured one by 4 percentage points in the median, but by 19 to 28 in copper, TiN and AuAl₂, and in an earlier test by 38 in VN."}, "notes": ["The spectrum is that of independent particles, without local fields or spin–orbit coupling. The free electrons' damping isn't calculated, but taken as 0.1 eV. The transitions between bands are smeared by 0.1 eV, and their lifetimes, which would smooth peaks and dips, are left out.", "A reflectance is a flat surface's at normal incidence, and the colour is that of its mirror reflection in daylight. They and ε are means over polarisations. The film is free-standing and has that mean ε, and the sunlight is AM1.5G. The sphere is far smaller than the wavelength, and a value for a range is a mean over photon energy.", "The lowest plasmon is taken as the first energy at which ε₁ rises through zero with an ε₂ under 2, or under 5 if that zero is sharp. The strongest peak of energy loss can lie far higher. Over 8 eV ε₁ often grazes zero, so the plasmon can be many eV wide, and another zero could have counted. Its energy hasn't been tested against measurement."], "structure": {"cell": {"a": 8.527, "c": 7.63}, "sites": [["Ca", "4d", 0, 0.5, 0.25], ["Ca", "4f", 0.1473, 0.1473, 0], ["Ca", "4g", 0.2958, 0.7042, 0], ["Zn", "8j", 0.3863, 0.3863, 0.1792]], "relaxed_in": "r²SCAN", "starting_structure": "a guess, made by putting other elements into another crystal's structure, and relaxing or resizing it with learned potentials"}, "values": {"unscreened_plasma_energy_of_free_electrons_eV": 2.39, "least_unscreened_plasma_energy_over_polarisations_eV": 2.14, "polarisation_of_plasmon_and_onset": "along c", "lowest_plasmon_eV": 10.5, "interband_onset_eV": null, "reflectance_percent": {"450 nm": 59, "550 nm": 73, "633 nm": 76, "650 nm": 76}, "permittivity_at_633_nm": {"ε1": -13, "ε2": 8.0}, "interband_ε2": {"0.5 eV": 98, "0.75 eV": 87, "1 eV": 37, "1.25 eV": 23, "1.5 eV": 16, "2 eV": 7.3, "3 eV": 4.0, "5 eV": 3.9}, "plasmonic_quality_−ε1/ε2_at_633_nm": 1.6, "colour_CIELAB": {"L*": 88, "a*": -2, "b*": 11, "C*": 12}, "sunlight_absorbed_by_an_opaque_piece_percent": 27, "daylight_through_a_10_nm_film_percent": 48, "width_of_hyperbolic_range_eV": 0.0, "absorption_of_a_small_sphere_in_water_um2_per_um3": {"400 to 700 nm": 43, "700 to 1350 nm": 4.2}, "mean_interband_ε2_from_800_to_2500_nm": 51}, "ground_state": {"method": "r²SCAN", "program": "dft", "energy_above_hull_meV_per_atom": 8, "magnetic_order": "none"}, "notes_on_the_results": {"notes": ["The free electrons' plasma energy is 2.39 eV (2.1 across c and 2.8 along c). The plasmon is given for light polarised along c, where the crystal conducts best. That polarisation's ε₁ first rises through zero at 0.55 eV, but with an ε₂ of 102 that is too damped to count as a plasmon. The lowest zero that is sharp, or has little loss, is the plasmon at 10.50 eV.", "Up to 8 eV, the mean ε₂ of the transitions between bands has a local peak of 4.0 at 4.8 eV. For light polarised along c, the ε₂ of the transitions between bands is already over 1 at 0.3 eV, the lowest energy that is looked at, so no onset is given. A clear window, in which it stays under 1 just above the plasmon, is looked for only where the plasmon lies under 5 eV.", "At 633 nm, depending on the polarisation, it reflects 74% across c and 79% along c, a contrast of 5 points.", "Between 0.5 and 5 eV, a small sphere of it in water absorbs with its most prominent peak at 3.76 eV, where its cross-section for each volume is 104 μm² per μm³ and ε is −2.1 + 3.2i for the polarisation that absorbs most. The sphere's plasmon needs ε₁ near −3.5 and a small ε₂.", "From 4.29 eV to 4.71 eV, ε₁ is negative for one polarisation and positive for another, and that is the widest of several such stretches. But to count as hyperbolic it has to be larger in size than ε₂ in both, and no such range is 0.05 eV wide. Within that stretch it comes nearest at 4.41 eV, where ε is −0.29 + 3.6i across c and 0.23 + 2.8i along c."]}, "run_times": {"this_property": ["r²SCAN single point with independent-particle optics (20 atoms, 108 k-points, 321 bands, k·p interpolation between the k-points): 9.4 min on 4 vCPUs (Intel Xeon)."]}}